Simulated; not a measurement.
{"formula": "Ra2MgPuO6", "space_group": "Fm-3m", "property": "Bader charges", "method": {"name": "r²SCAN+U (U = 1 eV on Pu), with Bader's analysis of the density", "program": "our DFT code", "known_error": "In our tests on over 100 crystals, our DFT code's and VASP's mean charges of an element differed by 0.01 e in the median, and by about 0.3 e at most, in perchlorates, where our DFT code's match a calculation with all the electrons."}, "notes": ["A Bader charge is not an oxidation state: in a salt it's usually smaller, and in an alloy it also counts how the atoms share the space.", "Our own script averages the atoms' charges, and gives any maximum of the density on a bond between two like atoms of a non-metal or metalloid to those atoms.", "The values leave out spin–orbit coupling.", "The remaining notes are on the crystal's structure and ground state.", "Nearly all the compounds of Ra from which the hull is built are copies of like elements' compounds, so a missing competing phase is likelier than usual.", "With spin–orbit coupling a gap in r²SCAN+U is usually too narrow, so it needn't be nearer the real one than the gap without.", "r²SCAN+U can choose the wrong magnetic order, or give one to a crystal that really has none."], "caution": "The crystal's structure or ground state is in some doubt; see the notes after the results.", "structure": {"cell": {"a": 8.466}, "sites": [["Ra", "8c", 0.25, 0.25, 0.25], ["Mg", "4a", 0, 0, 0], ["Pu", "4b", 0.5, 0.5, 0.5], ["O", "24e", 0.2546, 0, 0]], "relaxed_in": "r²SCAN+U (U = 1 eV on Pu)", "starting_structure": "a guess, made by putting other elements into another crystal's structure, with its cell estimated from like compounds, by learned potentials and a fit to DFT's volumes"}, "values": {"mean_charges_e": {"Ra": 1.62, "Mg": 1.77, "Pu": 2.6, "O": -1.27}, "mean_basin_volumes_Å3": {"Ra": 24.9, "Mg": 5.0, "Pu": 13.3, "O": 13.9}}, "ground_state": {"method": "r²SCAN+U", "program": "our DFT code", "energy_above_hull_meV_per_atom": 0, "magnetic_order": "antiferromagnetic"}, "notes_on_the_results": {"notes": ["The remaining notes are on the crystal's structure and ground state.", "The ground state's moments on plutonium are the spins alone, without the orbital moments that spin–orbit coupling brings. The real moments on plutonium, and their order, may be quite different, or they may vanish.", "An order of the f orbitals strains the crystal by up to 0.4%, which is averaged out in the structure that is given."]}, "run_times": {"this_property": ["Our DFT code, r²SCAN+U single point with Bader charges (20 atoms, 160 k-points, spin-polarised): 58 s on 16 vCPUs (Intel Xeon)."]}}